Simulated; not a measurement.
{"formula": "KHoW2O8", "space_group": "C2/c", "property": "band gap", "method": {"name": "HSE06, without phonons or spin–orbit coupling, but for the values that name the coupling", "program": "our DFT code"}, "notes": ["HSE06's band edges were sought on its k-mesh, at points where the ground state's bands lie at or near their edges, and where its own levels pointed to a narrower gap. So a place that symmetry doesn't fix is usually taken from those bands, and is only rough.", "Real 4f levels can lie within the gap, and absorb light below it.", "Coordinates of k are in the reciprocal axes of the conventional cell.", "The remaining notes are on the crystal's structure and ground state.", "Ho is calculated as trivalent, with its 4f electrons held in the core, so their moment and levels are left out. Its PAW file is pslibrary's, regenerated with an added f projector that was set by agreement with VASP.", "The ground state's values with spin–orbit coupling are our DFT code's without it, plus the changes that VASP finds in r²SCAN, since our DFT code can't add it with our PAW files that hold 4f electrons in the core."], "structure": {"cell": {"a": 10.626, "b": 10.318, "c": 7.532, "beta": 130.8}, "sites": [["K", "4e", 0, 0.2006, 0.25], ["Ho", "4e", 0, 0.7721, 0.25], ["W", "8f", 0.1971, 0.5005, 0.7362], ["O", "8f", 0.0235, 0.3914, 0.9701], ["O", "8f", 0.1252, 0.0816, 0.6883], ["O", "8f", 0.1916, 0.4238, 0.444], ["O", "8f", 0.2248, 0.1579, 0.1243]], "relaxed_in": "r²SCAN", "starting_structure": "a calculated one from the Materials Project"}, "values": {"band_gap_eV": 5.15, "gap_type": "indirect, but nearly direct", "valence_top_at": "zone-boundary point k = (0, 1, 0)", "conduction_bottom_at": "near k = (0, 0.55, 0)", "least_direct_gap_eV": 5.17, "least_direct_gap_at": "near k = (0, 0.55, 0)", "band_gap_with_spin_orbit_eV": 5.1, "least_direct_gap_with_spin_orbit_eV": 5.12}, "ground_state": {"method": "r²SCAN", "program": "our DFT code", "energy_above_hull_meV_per_atom": 0, "band_gap_eV": 4.09, "band_gap_with_spin_orbit_eV": 4.04, "magnetic_order_without_4f_moments": "none"}, "notes_on_the_results": {"notes": ["At their nearest, the two edges' k-points lie 0.28 Å⁻¹ apart.", "The gap with spin–orbit coupling is HSE06's, less the 0.05 eV that the coupling takes from the gap in VASP's r²SCAN on this structure. That is only an estimate. The least direct gap with it is estimated in the same way. The coupling can't be added in our DFT code, since our PAW files with 4f electrons in the core are only scalar-relativistic."], "on_the_method": {"known_error": "In our tests on 35 oxides of early transition metals to which it gave over 4 eV, HSE06's gap was always wider than the measured one, mostly an edge of absorption, by 1.0 eV on average."}}, "run_times": {"this_property": ["Our DFT code, HSE06 single point with band energies (24 atoms, 16 k-points, bands at 3 k-points): 65 s on 16 vCPUs (AMD EPYC)."]}}